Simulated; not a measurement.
{"formula": "Au3SnP7", "space_group": "P2_1/m", "property": "point defect", "of": {"defect": "S on P's site", "site": ["P", "4f", 0.2812, 0.0917, 0.195]}, "method": {"name": "HSE06 supercell at one k-point, with the atoms held where r²SCAN left them after a search in PBEsol, and corrected for its size", "program": "VASP 6.6.1, with our DFT code for the band gap and the permittivities, and pydefect 0.10.1 for the correction"}, "notes": ["Only the nearest neighbours are listed, so longer bonds may be left out.", "A shallow level's depth isn't the hybrid's own, since the model takes its mass and permittivity from the study in r²SCAN."], "caution": "Some of these results are doubtful; see the notes after them.", "values": {"host_band_gap_eV": 0.47, "stable_charges": [1, 0], "transition_levels": [{"charges": "+1/0", "above_valence_band_eV": 0.46, "below_conduction_band_eV": 0.01, "kind": "shallow donor"}]}, "structure": {"cell": {"a": 6.331, "b": 11.06, "c": 6.449, "beta": 108.72}, "sites": [["Au", "2e", 0.0715, 0.25, 0.3157], ["Au", "4f", 0.3146, 0.6, 0.6881], ["Sn", "2e", 0.69, 0.25, 0.9585], ["P", "2e", 0.2635, 0.25, 0.7146], ["P", "4f", 0.1653, 0.0788, 0.8337], ["P", "4f", 0.2004, 0.5882, 0.2908], ["P", "4f", 0.2812, 0.0917, 0.195]], "relaxed_in": "r²SCAN", "starting_structure": "a calculated one from the Materials Project"}, "ground_state": {"method": "r²SCAN", "program": "our DFT code", "energy_above_hull_meV_per_atom": 0, "magnetic_order": "none"}, "notes_on_the_results": {"notes": ["Charges from +1 to −1 were calculated, in a supercell of 66 atoms whose images lie 10.4 Å apart. There, at one mean-value k-point, away from Γ, VASP relaxed 14 defect structures with PBEsol, and then, with r²SCAN, the best at each charge that the defect held. A relaxation stops, often at its first step in the second functional, once it is predicted to gain under 4 meV more in the first or 8 meV in the second, and that gain is counted. One that runs out of steps may have up to 50 meV left. The size correction (after Kumagai and Oba) uses a static permittivity of 16.7 to 19.2 by axis, from our DFT code's perturbation theory with r²SCAN. That functional gives this crystal a direct gap of only 0.41 eV, so the permittivity is a rough one, from a coarse k-mesh that avoids the points of high symmetry. Of three sites it is on the one that is lowest at a charge of +1, by 0.06 and 0.28 eV in PBEsol. Its other charges were started only there, and on another site its levels may differ. Of the four sites that P has, only three were calculated.", "VASP then ran HSE06 on three of the defect's structures and on the perfect cell, with the atoms held. Those are the states that were stable in r²SCAN or might become so, and the hybrid hasn't tested any other charge. The valence-band top is the perfect cell's highest level, moved by r²SCAN's step from its k-point to the true top, and the gap of 0.5 eV is HSE06's by our DFT code. These values leave out spin–orbit coupling, which widens the ground state's gap by 0.02 eV.", "As the Fermi level rises through the gap, the defect's charge goes from +1 to 0. (+1/0) is shallow: no deeper state of its electron was found, and a hydrogen-like model with a calculated band mass of 0.27 free-electron masses binds it by roughly 0.012 eV. No negative state was found to be stable in the gap (though the crossing (+1/−1) lies only 0.24 eV inside the conduction band).", "Counting from the valence-band top, the study from r²SCAN's energies, in the same gap, has (+1/0) shallow, about 0.012 eV from the conduction-band bottom by a hydrogen-like model.", "At a charge of +1, it has 2 P at 2.14 to 2.20 Å, where P had 2 P at 2.20 Å and 2 Au at 2.43 to 2.47 Å (of which 2 Au are now 2.70 Å away).", "In HSE06 some of the charge is in a band at a charge of 0, so that state is left out.", "These further numbers aren't settled. A state at a charge of 0 isn't counted, since some of the charge is in a band. If it is counted, then by HSE06's own states, at +1, 0 and −1, (+1/0) lies 0.24 eV inside the conduction band. The energy of so spread an electron depends on the cell. At its one k-point, the perfect crystal's lowest empty level lies 0.51 eV above the conduction-band bottom, and the electron gains up to 0.10 eV by exchange with itself.", "The remaining notes are on the crystal's structure and ground state.", "In r²SCAN, a gap as narrow as this crystal's is often half the real one, or less."], "on_the_method": {"known_error": "Twenty donors' levels were 0.13 eV from measured ones on average, but the eight deeper than 0.1 eV were 0.3 off and the worst 1.2."}}, "run_times": {"this_property": ["Our DFT code, r²SCAN single point (22 atoms, 24 k-points): 18 s on 4 vCPUs (AMD EPYC).", "Our DFT code, HSE06 single point with band energies, 3 runs (22 atoms, 40 k-points): from 3.0 min (bands at 4 k-points) to 4.3 min (bands at 10 k-points) on 32 vCPUs (AMD EPYC), summing to 12 min.", "Our DFT code, r²SCAN single point with band energies (22 atoms, 48 k-points, bands at 4 k-points): 10 s on 16 vCPUs (AMD EPYC).", "Our DFT code, r²SCAN DFPT permittivity and Born charges with their ground state (22 atoms, 18 k-points): 3.5 min on 16 vCPUs (AMD EPYC).", "Our DFT code, r²SCAN DFPT Γ-point phonons with their ground state (22 atoms, 18 k-points): 26 min on 16 vCPUs (AMD EPYC).", "pydefect, finite-size charge corrections, 15 runs: 2 s each on 4 vCPUs, summing to 30 s.", "Its runs, timed or not, include those on the perfect crystal, and the semilocal search for the defect's structures."]}}